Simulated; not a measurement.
{"formula": "GaAl3P4", "space_group": "P-43m", "property": "a dopant's or impurity's charge states, levels and formation energy", "of": {"defect": "Mo on Al's site"}, "series": ["Guests on Al's site in GaAl3P4 (P-43m)", "Mo on Al's site in different crystals"], "results": {"r²SCAN": {"method": {"name": "r²SCAN supercell at one k-point, searched from several starting structures in PBEsol, corrected for its size, and set against HSE06's band edges, with the energies of the states that are stable or nearly so from a larger supercell of 96 atoms", "program": "VASP 6.6.1 for the supercells and the alignment of the band edges, and our DFT code for the host's permittivities, gap in HSE06 and competing phases, with our own scripts for the search, the relaxations and the size correction", "known_error": "As it's run here, against 33 measured levels of 4d and 5d metals on a site (21 in Si or Ge), this method was 0.18 eV off on average, or 14% of the gap (35% at worst), and mostly too high, where guessing mid-gap is 26% off. Any that it didn't find in the gap (5) count as at its edge. That passed our mark. The tests of the method as it's run here weren't blind: the calculation, and our rules for which values count, were refined after results on those cases had been seen, though nothing was fitted to them. Formation energies were checked only for 8 interstitial 3d metals in Si, and were 0.43 eV (16%) from measured ones on average, and mostly too low.", "formation_energies": "They are VASP's, all lowered by 0.01 eV, which is our DFT code's difference from it on single points at a charge of +1, each with its own elements. That is because VASP's PAW files here are lighter."}, "values": {"host_band_gap_in_HSE06_eV": 2.31, "stable_charges": [1, 0, -1], "transition_levels": [{"charges": "+1/0", "above_valence_band_eV": 1.37, "below_conduction_band_eV": 0.94}, {"charges": "0/-1", "above_valence_band_eV": 2.05, "below_conduction_band_eV": 0.26}], "formation_energy_with_fermi_level_at_valence_band_top_eV": {"+3": 2.16, "+2": 1.68, "+1": 1.56, "0": 2.93, "-1": 4.98, "-2": 7.76}, "formation_energy_with_fermi_level_in_mid_gap_eV": 2.72, "growth_for_these_energies": {"favours_the_defect": "most", "chemical_potentials_from_elements_at_0_K_eV": {"Mo": -1.16, "Al": -1.24}, "in_equilibrium_with": ["solid MoP from the Materials Project", "solid AlP from the Materials Project"]}, "unpaired_electrons": {"+1": 2, "0": null, "-1": null}, "capture_of_a_carrier": {"charge_before": 0, "captures": "hole", "zero_phonon_line_eV": 1.37, "relaxation_energy_eV": 0.09, "mean_phonon_energy_meV": null, "huang_rhys_factor": null, "classical_barrier_to_nonradiative_capture_eV": null, "emission_peak_if_radiative_eV": 1.28, "emission_width_at_300_K_eV": 0.16}}, "bader_charges": {"method": "Bader's partition of r²SCAN's density in our DFT code, on VASP's structures and spins, in units of e. They are usually much smaller than formal charges.", "by_the_cell's_charge": {"+1": {"guest": 1.09, "atom_that_it_replaces": 2.21, "nearest_neighbours": [{"element": "P", "count": 4, "mean_charge": -1.48, "in_the_perfect_crystal": -1.89}]}, "0": {"guest": 0.95, "atom_that_it_replaces": 2.21, "nearest_neighbours": [{"element": "P", "count": 4, "mean_charge": -1.53, "in_the_perfect_crystal": -1.89}]}, "−1": {"guest": 0.8, "atom_that_it_replaces": 2.21, "nearest_neighbours": [{"element": "P", "count": 4, "mean_charge": -1.59, "in_the_perfect_crystal": -1.89}]}}}, "second_code": {"method": "Our DFT code repeated the stable states in r²SCAN as single points on VASP's structures and spins, with its own PAW files and its own energies of the elements. It then searched each for a lower electronic state, with the spin free and the atoms held. The structures, the band edges, any change in a larger supercell and any hydrogen-like estimate are taken from the first calculation, so those aren't checked.", "levels_above_valence_band": {"(+1/0)": {"VASP_eV": 1.37, "dft_eV": 1.38, "difference_as_percent_of_the_gap": 0.4}, "(0/−1)": {"VASP_eV": 2.05, "dft_eV": 2.06, "difference_as_percent_of_the_gap": 0.3}}, "formation_energy_from_the_elements_in_mid_gap": {"VASP_eV": 2.81, "dft_eV": 2.79, "difference_as_percent": -0.5}, "search_by_charge": {"+1": "It found no state more than 0.05 eV lower.", "0": "It found no state more than 0.05 eV lower.", "−1": "It found no state more than 0.05 eV lower."}}, "g0w0": {"method": "Our DFT code ran G₀W₀ from r²SCAN, without spin–orbit coupling, on the host's own cell, with a k-mesh of 3×3×3, and on the defect's closed shells, with the supercell's 48 sites and one k-point. A closed shell's quasiparticle gives the level with the atoms held, and our own code corrects that for the cell's size, taking its charge as a point. VASP's energy of the relaxation that follows is added where an electron leaves, and subtracted where one arrives. A level that takes several electrons at once is the mean of its steps. These levels weren't converged in the cell's size or checked against measurements, and a d or f level can depend strongly on the functional from which G₀W₀ starts.", "host's_gap_eV": 2.62, "levels": {"(0/−1)": {"r²SCAN's_level_as_percent_of_HSE06's_gap": 89, "G₀W₀'s_level_above_its_valence_band_eV": 2.25, "as_percent_of_its_gap": 86, "steps": [{"from_charge": -1, "to_charge": 0, "G₀W₀'s_level_with_the_atoms_held_eV": 2.2, "r²SCAN's_relaxation_energy_eV": 0.08, "change_in_a_larger_supercell_eV": -0.04}]}}}}, "HSE06": {"method": {"name": "HSE06 supercell at one k-point, with the atoms relaxed from where r²SCAN left them after a search in PBEsol, and also from where the other hybrid did, and corrected for its size, with r²SCAN's changes of energy in a larger supercell of 96 atoms", "program": "Our DFT code, after the semilocal runs in VASP 6.6.1, with our own scripts for the search, the relaxations and the size correction", "known_error": "As it's run here, against 33 measured levels of 4d and 5d metals on a site (21 in Si or Ge), this method was 0.12 eV off on average, or 10% of the gap (32% at worst), and mostly too high, where guessing mid-gap is 26% off. Any that it didn't find in the gap (6) count as at its edge. That passed our mark. The tests of the method as it's run here weren't blind: the calculation, and our rules for which values count, were refined after results on those cases had been seen, though nothing was fitted to them."}, "values": {"host_band_gap_eV": 2.31, "stable_charges": [1, 0, -1], "transition_levels": [{"charges": "+1/0", "above_valence_band_eV": 1.27, "below_conduction_band_eV": 1.03}, {"charges": "0/-1", "above_valence_band_eV": 2.02, "below_conduction_band_eV": 0.28}], "capture_of_a_carrier": {"charge_before": 0, "captures": "hole", "zero_phonon_line_eV": 1.27, "relaxation_energy_eV": 0.12, "mean_phonon_energy_meV": null, "huang_rhys_factor": null, "classical_barrier_to_nonradiative_capture_eV": null, "emission_peak_if_radiative_eV": 1.16, "emission_width_at_300_K_eV": 0.18}}}, "DD-RSH-CAM": {"method": {"name": "DD-RSH-CAM supercell at one k-point, with the atoms relaxed from where r²SCAN left them after a search in PBEsol, and corrected for its size, with r²SCAN's changes of energy in a larger supercell of 96 atoms", "program": "Our DFT code, after the semilocal runs in VASP 6.6.1, with our own scripts for the search, the relaxations and the size correction", "known_error": "As it's run here, against 31 measured levels of 4d and 5d metals on a site (21 in Si or Ge), this method was 0.17 eV off on average, or 13% of the gap (32% at worst), and mostly too high, where guessing mid-gap is 25% off. Any that it didn't find in the gap (6) count as at its edge. That passed our mark. It gave no value for 2 more. The tests of the method as it's run here weren't blind: the calculation, and our rules for which values count, were refined after results on those cases had been seen, though nothing was fitted to them."}, "values": {"host_band_gap_eV": 2.46, "stable_charges": [1, 0, -1], "transition_levels": [{"charges": "+1/0", "above_valence_band_eV": 1.38, "below_conduction_band_eV": 1.08}, {"charges": "0/-1", "above_valence_band_eV": 2.04, "below_conduction_band_eV": 0.42}], "capture_of_a_carrier": {"charge_before": 0, "captures": "hole", "zero_phonon_line_eV": 1.38, "relaxation_energy_eV": 0.23, "mean_phonon_energy_meV": 39, "huang_rhys_factor": 5.9, "classical_barrier_to_nonradiative_capture_eV": 1.43, "emission_peak_if_radiative_eV": 1.15, "emission_width_at_300_K_eV": 0.28}}}}, "agreement": "The functionals r²SCAN, HSE06 and DD-RSH-CAM agree that this defect can turn positive (a donor level) or negative (an acceptor level), and that it is stable at a charge of +1, 0 and −1. A level counts here however deep it is, and needn't dope the crystal. Of the levels that can be compared, (0/−1) differs most: r²SCAN, HSE06 and DD-RSH-CAM put it 89%, 87% and 83% of the way up their gaps, and differ by 6% of the gap. These results aren't independent: the hybrids start from r²SCAN's structures and spins, or from each other's, and try no other charge, and r²SCAN takes HSE06's band edges. At a charge of 0 their spins differ, with a net moment of 1 μB in r²SCAN, 1 μB in HSE06 and 3 μB in DD-RSH-CAM. At a charge of −1 their spins differ, with a net moment of 0 μB in r²SCAN, 0 μB in HSE06 and 4 μB in DD-RSH-CAM.", "formation_energy_from_the_elements_in_mid_gap": {"about": "The guest comes from its element at 0 K, and any atom that it replaces returns to its own, so no compound limits their chemical potentials. The Fermi level is in the middle of HSE06's gap, and each method has its own lowest charge there. The elements have r²SCAN's structures and magnetic orders in each method, but for weak moments and moves worth under 0.05 eV, and any change that r²SCAN found in a larger supercell is added in each. Unless it's noted otherwise, the r²SCAN and rev-vdW-DF2 values are VASP's, shifted by our DFT code's difference from it on single points in r²SCAN. The HSE06 value comes from the same code and supercells as its levels, with no dispersion forces. The rev-vdW-DF2 value comes from single points in VASP on r²SCAN's structures and spins, at each charge within 0.5 eV of the lowest in r²SCAN. HSE06's and rev-vdW-DF2's formation energies haven't been checked against measurements. HSE06's value rests on elemental Mo, and a hybrid is poorly suited to a metal with partly filled d bands.", "r²SCAN": {"program": "VASP, shifted towards our DFT code", "charge": 1, "energy_eV": 2.79}, "HSE06": {"program": "our DFT code", "charge": 1, "energy_eV": 2.92, "by_charge_with_fermi_level_at_valence_band_top_eV": {"+1": 1.77, "0": 3.04, "−1": 5.06}}, "rev-vdW-DF2": {"program": "VASP, shifted towards our DFT code", "charge": 1, "energy_eV": 3.17}, "agreement": {"on_the_sign": "they agree", "spread_eV": 0.38, "spread_as_percent_of_the_mean_size": 13}}, "explaining_quantities": {"about": "These are for the first supercell, and the charges that came out stable, except those whose energy is only an estimate. Each functional relaxes from the last one's structure, and stops once it's predicted to gain under 8 meV more (16 in r²SCAN, after its first step), so distances may be a few hundredths of an Å off its own minimum, or still the last one's. One k-point can split bonds that should be equal, by as much as 6% for a soft centre in a narrow gap, and so a splitting of that size doesn't show a real distortion. A guest's move off its site may be false too. Orbitals are Kohn–Sham ones at the supercell's one k-point, which misses the band edges, and count from that functional's own valence-band top with no correction for the cell's charge, so they aren't transition levels. The nearest atoms needn't all be bonded.", "host_band_edges_on_r²SCAN's_structure_with_the_mean_potentials_aligned": {"r²SCAN": {"valence_band_top_eV": 0.0, "conduction_band_bottom_eV": 1.94}, "HSE06": {"valence_band_top_eV": -0.29, "conduction_band_bottom_eV": 2.02}}, "host_static_permittivity_in_r²SCAN_principal_values": [10.0, 10.0, 10.0], "r²SCAN": {"moments_and_shares": "within VASP's atomic spheres", "nearest_atoms_of_the_replaced_atom_Å": {"P": [2.37, 2.37, 2.37, 2.37]}, "by_charge": {"+1": {"nearest_atoms_Å": {"P": [2.39, 2.39, 2.39, 2.39]}, "guest_off_its_site_Å": 0.01, "largest_move_of_a_host_atom_Å": 0.05, "the_cell's_moment_μB": 2, "moment_on_the_guest_μB": 1.61, "highest_filled_orbital": {"eV": -0.12, "percent_on_the_guest": 63}, "lowest_empty_orbital": {"eV": 1.36, "percent_on_the_guest": 77}}, "0": {"is_settled": false, "nearest_atoms_Å": {"P": [2.37, 2.37, 2.38, 2.38]}, "guest_off_its_site_Å": 0.01, "largest_move_of_a_host_atom_Å": 0.02, "the_cell's_moment_μB": 1, "moment_on_the_guest_μB": 0.82, "highest_filled_orbital": {"eV": 1.18, "percent_on_the_guest": 77}, "lowest_empty_orbital": {"eV": 1.76, "percent_on_the_guest": 84}}, "-1": {"is_settled": false, "nearest_atoms_Å": {"P": [2.36, 2.36, 2.37, 2.37]}, "guest_off_its_site_Å": 0.0, "largest_move_of_a_host_atom_Å": 0.02, "the_cell's_moment_μB": 0, "highest_filled_orbital": {"eV": 1.6, "percent_on_the_guest": 83}, "lowest_empty_orbital": {"eV": 2.25, "percent_on_the_guest": 50}}}}, "HSE06": {"moments_and_shares": "Hirshfeld's and Voronoi's, in our DFT code", "nearest_atoms_of_the_replaced_atom_Å": {"P": [2.37, 2.37, 2.37, 2.37]}, "by_charge": {"+1": {"nearest_atoms_Å": {"P": [2.37, 2.37, 2.37, 2.37]}, "guest_off_its_site_Å": 0.01, "largest_move_of_a_host_atom_Å": 0.05, "the_cell's_moment_μB": 2, "moment_on_the_guest_μB": 1.59, "highest_filled_orbital": {"eV": -0.3, "percent_on_the_guest": 32}, "lowest_empty_orbital": {"eV": 1.86, "percent_on_the_guest": 35}}, "0": {"nearest_atoms_Å": {"P": [2.37, 2.37, 2.37, 2.37]}, "guest_off_its_site_Å": 0.0, "largest_move_of_a_host_atom_Å": 0.02, "the_cell's_moment_μB": 1, "moment_on_the_guest_μB": 0.8, "highest_filled_orbital": {"eV": 0.96, "percent_on_the_guest": 54}, "lowest_empty_orbital": {"eV": 2.33, "percent_on_the_guest": 31}}, "-1": {"nearest_atoms_Å": {"P": [2.36, 2.36, 2.36, 2.36]}, "guest_off_its_site_Å": 0.01, "largest_move_of_a_host_atom_Å": 0.03, "the_cell's_moment_μB": 0, "highest_filled_orbital": {"eV": 1.42, "percent_on_the_guest": 57}, "lowest_empty_orbital": {"eV": 2.69, "percent_on_the_guest": 16}}}}, "DD-RSH-CAM": {"moments_and_shares": "Hirshfeld's and Voronoi's, in our DFT code", "nearest_atoms_of_the_replaced_atom_Å": {"P": [2.37, 2.37, 2.37, 2.37]}, "by_charge": {"+1": {"nearest_atoms_Å": {"P": [2.37, 2.37, 2.37, 2.37]}, "guest_off_its_site_Å": 0.01, "largest_move_of_a_host_atom_Å": 0.05, "the_cell's_moment_μB": 2, "moment_on_the_guest_μB": 1.66, "highest_filled_orbital": {"eV": -0.43, "percent_on_the_guest": 18}, "lowest_empty_orbital": {"eV": 2.05, "percent_on_the_guest": 34}}, "0": {"nearest_atoms_Å": {"P": [2.41, 2.41, 2.41, 2.41]}, "guest_off_its_site_Å": 0.07, "largest_move_of_a_host_atom_Å": 0.12, "the_cell's_moment_μB": 3, "moment_on_the_guest_μB": 2.28, "highest_filled_orbital": {"eV": 1.02, "percent_on_the_guest": 35}, "lowest_empty_orbital": {"eV": 2.41, "percent_on_the_guest": 34}}, "-1": {"nearest_atoms_Å": {"P": [2.44, 2.44, 2.45, 2.45]}, "guest_off_its_site_Å": 0.02, "largest_move_of_a_host_atom_Å": 0.12, "the_cell's_moment_μB": 4, "moment_on_the_guest_μB": 2.82, "highest_filled_orbital": {"eV": 1.44, "percent_on_the_guest": 38}, "lowest_empty_orbital": {"eV": 2.68, "percent_on_the_guest": 36}}}}}, "structure": {"host": {"relaxed_in": "r²SCAN", "relaxed_by": "our DFT code", "cell": {"a": 5.473}, "sites": [["Ga", "1a", 0, 0, 0], ["Al", "3c", 0, 0.5, 0.5], ["P", "4e", 0.2502, 0.2502, 0.2502]], "starting_structure": "an ordered model of a disordered alloy, made by putting other elements into a structure from the Materials Project or the Crystallography Open Database and relaxing it with the learned potential PET-OMat"}, "defect_in_r²SCAN": {"supercell_vectors_Å": [[-5.473, -5.473, 5.473], [-5.473, 5.473, 5.473], [-5.473, 0.0, -10.945]], "the_16_nearest_atoms_from_the_guest_by_charge_Å": {"+1": [["P", 1.38, 1.38, 1.38], ["P", -1.37, 1.38, -1.39], ["P", 1.38, -1.39, -1.38], ["P", -1.37, -1.39, 1.38], ["Al", -2.75, 0.02, 2.75], ["Al", -2.74, -2.76, -0.04], ["Al", 2.75, -2.76, 0.03], ["Al", -2.76, 2.75, 0.02], ["Al", -2.75, -0.03, -2.76], ["Al", 2.76, -0.03, 2.75], ["Al", 2.75, 0.02, -2.76], ["Ga", -0.02, 2.76, 2.76], ["Al", 2.76, 2.75, -0.03], ["Ga", 0.04, -2.77, 2.76], ["Ga", 0.03, 2.76, -2.77], ["Ga", -0.03, -2.76, -2.77]], "0, not settled": [["P", -1.37, 1.37, -1.37], ["P", 1.37, 1.37, 1.37], ["P", 1.37, -1.38, -1.37], ["P", -1.37, -1.39, 1.37], ["Al", -2.74, 0.01, 2.74], ["Al", 2.74, -0.02, 2.74], ["Al", 2.74, 0.01, -2.74], ["Al", -2.74, -0.02, -2.75], ["Al", -2.74, 2.75, 0.01], ["Al", 2.75, 2.75, -0.01], ["Al", -2.74, -2.75, -0.02], ["Al", 2.74, -2.75, 0.01], ["Ga", 0.0, 2.75, 2.75], ["Ga", 0.0, 2.75, -2.75], ["Ga", 0.0, -2.76, 2.74], ["Ga", 0.0, -2.76, -2.75]], "-1, not settled": [["P", 1.37, 1.36, 1.36], ["P", -1.37, 1.36, -1.36], ["P", 1.37, -1.37, -1.36], ["P", -1.37, -1.37, 1.37], ["Ga", -0.01, 2.74, -2.73], ["Al", -2.73, 0.0, -2.74], ["Al", 2.73, -0.01, -2.74], ["Al", 2.73, 0.01, 2.74], ["Ga", 0.01, 2.74, 2.74], ["Al", -2.73, 2.75, 0.0], ["Al", -2.73, -0.01, 2.74], ["Al", 2.73, 2.74, 0.01], ["Al", -2.73, -2.74, 0.01], ["Al", 2.74, -2.75, -0.01], ["Ga", 0.02, -2.75, -2.74], ["Ga", -0.02, -2.75, 2.74]]}}}, "notes": {"on all the methods": ["Charges from +3 to −3 were calculated, in a supercell of 48 atoms whose images lie 9.5 Å apart. There, at one mean-value k-point, away from Γ, VASP relaxed 43 defect structures with PBEsol, and then, with r²SCAN, the best at each charge that the defect held. A relaxation stops, often at its first step in the second functional, once it is predicted to gain under 4 meV more in the first or 8 meV in the second (16 after its first step), and that gain is counted. One that runs out of steps may have up to 50 meV left. The size correction (after Kumagai and Oba) uses a static permittivity of 10.0. Of the structures in PBEsol, 16 began from random distortions, at charges of +2, +1, 0 and −1. Where PBEsol left other forms near the best there, the lowest few were relaxed in r²SCAN too. That stage found no clearly lower state that is counted. Afterwards the best structure was relaxed again in r²SCAN with another net moment: 4 μB at −1 and 5 μB at −2. Such starting structures were picked by the spins that a hybrid or a second code had found in a first pass, by close d orbitals, or by the next charge's new spin. That gave a lower state, in the first supercell by 0.10 eV at −2 (from 1 to 5 μB).", "Only the nearest neighbours are listed, so longer bonds may be left out.", "Every value leaves out spin–orbit coupling, which in r²SCAN narrows the host's gap by 0.02 eV (1%).", "The host was relaxed with its symmetry kept. On a coarser k-mesh that both codes took, VASP's gap with the supercell's PAW files differs from our DFT code's in HSE06 by +0.003 eV (+0.1%), and in DD-RSH-CAM by +0.009 eV (+0.4%).", "DD-RSH-CAM's share of exact exchange comes from the electronic permittivity in r²SCAN, and wasn't made self-consistent. Fitted to the screening in the random-phase approximation on r²SCAN's bands, its inverse range is 1.24 Å⁻¹.", "The search can still miss a lower structure. In 91 settled defects of a random sample, twelve further random starting structures at each charge that they held lowered the least energy at some Fermi level by over 0.1 eV in 11, in r²SCAN's first supercell. The median of those falls was 0.4 eV (17% of the gap), and the largest 1.9 eV. Counting unstable charges too, 27 of 424 states fell by over 0.1 eV. This record's values include no such further random structures.", "To scale any error here, 0.1 eV is 4.3% of this crystal's gap in HSE06. The tests and other runs of ours that the methods' notes cite mostly used earlier builds of the programs."], "on r²SCAN": ["Aligned by the mean electrostatic potential, HSE06's valence-band top lies 0.29 eV below r²SCAN's, and its conduction-band bottom 0.08 eV above r²SCAN's, whose gap is 1.94 eV with the supercell's settings. Unless it is said below, a deep level stays put while those edges move, so its depth changes by that edge's shift.", "With r²SCAN, VASP also relaxed the states that are stable or nearly so in a larger supercell, of 96 atoms whose images lie 13.4 Å apart, and corrected them likewise. That changed their energies by −0.11 eV at +2, −0.06 eV at +1, −0.07 eV at 0 and −0.11 eV at −1. The results include those changes, while the structures and the relaxation that follows a capture are the first cell's. Any other charge takes the change of the nearest one that was repeated. Counting from the valence-band top, the first cell alone gave (+1/0) at 1.38 eV; (0/−1) at 2.09 eV.", "At a charge of +1, with two unpaired electrons and 85% of the atoms' spin on one Mo, it has 4 P at 2.39 Å, where Al had 4 P at 2.37 Å. At a charge of 0, with one unpaired electron and 85% of the atoms' spin on one Mo, it has 4 P at 2.38 Å, where Al had 4 P at 2.37 Å. At a charge of −1, it has 4 P at 2.37 Å, where Al had 4 P at 2.37 Å.", "These energies put the crystal 3 meV per atom above its competing phases of other formulas, which is within the functional's error, so it is taken as level with them, which narrows the chemical potentials' range or fixes them.", "At a charge of 0 the defect can capture a hole from the valence-band top, which frees 1.37 eV. The atoms then move, by 0.8 amu^½ Å in mass-weighted distance, and give 0.09 eV to phonons, so the emission peaks at 1.28 eV. Of that relaxation, 0.05 eV is the correction for the cell's size, mostly for the ions' polarisation beyond it. The motion and its forces are only those within the cell. They relax too little within the cell for the phonons' energy to be told from noise, but by a classical estimate the band is 0.16 eV wide at half its height at 300 K. As it came, that energy is 39 meV, for a Huang–Rhys factor of 2.2, which is only for information. The two states' parabolas cross 4.7 eV up, which is the classical barrier to capture without light. Any error in HSE06's gap passes into these energies. This isn't the light of a transition within Mo's own d or f shells, which wasn't calculated. With so little relaxation the barrier can't be told from noise either. In our tests of an earlier version of this method in GaN, emission peaks were 0.15 to 0.9 eV too low, or 4 to 26% of its gap.", "Where Mo has a partly filled d or f shell, its levels are less sure, since r²SCAN misplaces such a shell. The spin isn't settled, since in the first supercell, with three unpaired electrons the charge of 0 lies only about 0.11 eV higher than with one; and with four unpaired electrons the charge of −1 lies only about 0.14 eV higher than with none.", "With the Fermi level at the valence-band top, the formation energy is 11.06 eV at a charge of −3. By these runs that charge is never stable, and in a larger cell the defect may not keep it.", "The size correction reaches 1.6 eV in the first supercell, so the energy at a charge of +3 is less sure.", "The chemical potentials rest on energies at 0 K in r²SCAN, by our DFT code, of the elements, the host and any competing phases, each relaxed within its symmetry and searched for lower magnetic states in small cells. Those phases were picked from lists of known and predicted crystals by earlier calculations and learned potentials' estimates, so one may have been missed. Unmeasured cells that seem to be only the host with a little of the guest weren't counted.", "The formation energy depends only on the difference between the two chemical potentials, and other pairs may give the same."], "on HSE06": ["Our DFT code then relaxed the perfect cell and 14 of the defect's structures in HSE06, on the same lattice. The perfect cell's atoms hardly moved. The valence-band top and the gap of 2.31 eV are HSE06's by our DFT code for the crystal's own cell, whose atoms were relaxed likewise, but on a k-mesh and with its symmetry kept. That hardly changed the gap.", "At each structure's end our DFT code searched for a lower electronic state, with the net spin free. The atoms were held in that search, so it can miss a state that is lower only once they have moved. For the states that count it found none more than 0.03 eV lower.", "At a charge of 0 the defect was also relaxed from the structure and spin that it has in DD-RSH-CAM, which gave no clearly lower state that it holds tightly. At a charge of −1 the defect was also relaxed from the structure and spin that it has in DD-RSH-CAM, which gave no clearly lower state that it holds tightly.", "With r²SCAN, VASP also relaxed the states that are stable or nearly so in a larger supercell, of 96 atoms whose images lie 13.4 Å apart, and corrected them likewise. That changed their energies by −0.11 eV at +2, −0.06 eV at +1, −0.07 eV at 0 and −0.11 eV at −1. HSE06 wasn't run in that cell, and its energies at those charges are given the same changes. Any other charge takes the change of the nearest one that was repeated.", "As the Fermi level rises through the gap, the defect's charge goes from +1 to 0, then −1. (+1/0) lies 1.27 eV above the valence-band top and 1.03 eV below the conduction-band bottom. (0/−1) lies 2.02 eV above the valence-band top and 0.28 eV below the conduction-band bottom.", "Counting from the valence-band top, the study from r²SCAN's energies, in the same gap, has (+1/0) at 1.37 eV; (0/−1) at 2.05 eV.", "At a charge of +1, with two unpaired electrons and 79% of the atoms' spin on one Mo, it has 4 P at 2.37 Å, where Al had 4 P at 2.37 Å. At a charge of 0, with one unpaired electron and 79% of the atoms' spin on one Mo, it has 4 P at 2.37 Å, where Al had 4 P at 2.37 Å. At a charge of −1, it has 4 P at 2.36 Å, where Al had 4 P at 2.37 Å.", "In HSE06 some of the charge is in a band at a charge of −3, so that state is left out.", "The defect's own relaxation in HSE06 gained 0.02 eV at +3, 0.01 eV at +2, 0.01 eV at +1, 0.00 eV at 0, 0.00 eV at −1 and 0.01 eV at −2.", "At a charge of 0 the defect can capture a hole from the valence-band top, which frees 1.27 eV. The atoms then move, by 0.8 amu^½ Å in mass-weighted distance, and give 0.12 eV to phonons, so the emission peaks at 1.16 eV. Of that relaxation, 0.05 eV is the correction for the cell's size, mostly for the ions' polarisation beyond it. The motion and its forces are only those within the cell. They relax too little within the cell for the phonons' energy to be told from noise, but by a classical estimate the band is 0.18 eV wide at half its height at 300 K. As it came, that energy is 38 meV, for a Huang–Rhys factor of 3.1, which is only for information. The two states' parabolas cross 2.9 eV up, which is the classical barrier to capture without light. Any error in HSE06's gap passes into these energies. This isn't the light of a transition within Mo's own d or f shells, which wasn't calculated. With so little relaxation the barrier can't be told from noise either. This hybrid's light, as it's calculated here, wasn't checked against measurement.", "Where Mo has a partly filled d or f shell, its levels are less sure, since its starting structures and spins come from semilocal functionals, and a hybrid too can misplace such a shell."], "on DD-RSH-CAM": ["Our DFT code then relaxed the perfect cell and twelve of the defect's structures in DD-RSH-CAM, on the same lattice. The perfect cell's atoms moved by up to 0.01 Å, which gained 0.01 eV, and the defect's structures were given the same moves beforehand. The valence-band top and the gap of 2.46 eV are DD-RSH-CAM's by our DFT code for the crystal's own cell, whose atoms were relaxed likewise, but on a k-mesh and with its symmetry kept. That widened the gap by 0.01 eV. DD-RSH-CAM's share of exact exchange falls from 100% at short range to 13% at long range, which is the inverse of the crystal's electronic permittivity, and is half way between at 0.4 Å.", "At each structure's end our DFT code searched for a lower electronic state, with the net spin free. The atoms were held in that search, so it can miss a state that is lower only once they have moved. At a charge of −1 the state that counts is that search's, with four unpaired electrons, and lies 0.24 eV below the state with two unpaired electrons from which the search began, which is part of its gain on relaxing.", "With r²SCAN, VASP also relaxed the states that are stable or nearly so in a larger supercell, of 96 atoms whose images lie 13.4 Å apart, and corrected them likewise. That changed their energies by −0.11 eV at +2, −0.06 eV at +1, −0.07 eV at 0 and −0.11 eV at −1. DD-RSH-CAM wasn't run in that cell, and its energies at those charges are given the same changes. Any other charge takes the change of the nearest one that was repeated.", "As the Fermi level rises through the gap, the defect's charge goes from +1 to 0, then −1. (+1/0) lies 1.38 eV above the valence-band top and 1.08 eV below the conduction-band bottom. (0/−1) lies 2.04 eV above the valence-band top and 0.42 eV below the conduction-band bottom.", "Counting from the valence-band top, the study from r²SCAN's energies, in HSE06's gap of 2.3 eV, has (+1/0) at 1.37 eV; (0/−1) at 2.05 eV. That puts (+1/0) 0.94 eV and (0/−1) 0.26 eV below HSE06's conduction-band bottom.", "At a charge of +1, with two unpaired electrons and 83% of the atoms' spin on one Mo, it has 4 P at 2.37 Å, where Al had 4 P at 2.37 Å. At a charge of 0, with three unpaired electrons and 76% of the atoms' spin on one Mo, it has 4 P at 2.41 Å, where Al had 4 P at 2.37 Å. At a charge of −1, with four unpaired electrons and 71% of the atoms' spin on one Mo, it has 4 P at 2.44 Å, where Al had 4 P at 2.37 Å.", "In DD-RSH-CAM some of the charge is in a band at a charge of −3, so that state is left out.", "The defect's own relaxation in DD-RSH-CAM gained 0.02 eV at +3, 0.01 eV at +2, 0.00 eV at +1, 0.01 eV at 0, 0.25 eV at −1 and 0.01 eV at −2.", "At a charge of 0 the defect can capture a hole from the valence-band top, which frees 1.38 eV. The atoms then move, by 2.0 amu^½ Å in mass-weighted distance, and give 0.23 eV to phonons, so the emission peaks at 1.15 eV. Of that relaxation, 0.05 eV is the correction for the cell's size, mostly for the ions' polarisation beyond it. The motion and its forces are only those within the cell. By the forces that set off that motion, the phonons' mean energy is 39 meV, and so the Huang–Rhys factor is 5.9. That makes the band 0.22 eV wide at half its height in the cold, and 0.28 eV at 300 K. The two states' parabolas cross 1.4 eV up, which is the classical barrier to capture without light. Any error in DD-RSH-CAM's gap passes into these energies. Stiff modes rule the phonons' mean energy, so the Huang–Rhys factor is a lower bound. This isn't the light of a transition within Mo's own d or f shells, which wasn't calculated. This hybrid's light, as it's calculated here, wasn't checked against measurement.", "Where Mo has a partly filled d or f shell, its levels are less sure, since its starting structures and spins come from semilocal functionals, and a hybrid too can misplace such a shell."]}, "run_times": ["HSE06 single point, with a search for lower states, in our DFT code, 2 runs (48 atoms): 61 to 67 s each on 8 vCPUs (AMD EPYC).", "HSE06 relaxation, with a search for lower states, in our DFT code, 9 runs (48 atoms): 26 to 565 s each on 8 vCPUs (AMD EPYC, Intel Xeon).", "HSE06 band edges of the host in our DFT code (8 atoms): 6 s on 16 vCPUs (AMD EPYC).", "HSE06 relaxation of the host's own cell in our DFT code (8 atoms): 13 s on 8 vCPUs (AMD EPYC).", "HSE06 band edges of the host in our DFT code (8 atoms): 11 s on 8 vCPUs (AMD EPYC).", "HSE06 relaxation, with a search for lower states, in our DFT code, 5 runs (48 atoms): 20 to 34 s each on one H200.", "HSE06 relaxation, with a search for lower states, in our DFT code (48 atoms): 16 s on one H100.", "DD-RSH-CAM single point, with a search for lower states, in our DFT code, 2 runs (48 atoms): 70 to 95 s each on 8 vCPUs (AMD EPYC).", "DD-RSH-CAM relaxation, with a search for lower states, in our DFT code, 4 runs (48 atoms): 40 to 684 s each on 8 vCPUs (AMD EPYC, Intel Xeon).", "DD-RSH-CAM band edges of the host in our DFT code (8 atoms): 5 s on 16 vCPUs (AMD EPYC).", "DD-RSH-CAM relaxation of the host's own cell in our DFT code (8 atoms): 17 s on 8 vCPUs (AMD EPYC).", "DD-RSH-CAM band edges of the host in our DFT code (8 atoms): 25 s on 8 vCPUs (Intel Xeon).", "DD-RSH-CAM relaxation, with a search for lower states, in our DFT code, 7 runs (48 atoms): 30 to 56 s each on one H200.", "DD-RSH-CAM relaxation, with a search for lower states, in our DFT code, 2 runs (48 atoms): 38 to 39 s each on one H100.", "HSE06 single point of a reference in our DFT code, 2 runs (1 atoms): 11 s each on 8 vCPUs (AMD EPYC).", "r²SCAN single point, with a search for lower states, in our DFT code, 4 runs (48 atoms): 29 to 176 s each on 8 vCPUs (AMD EPYC).", "r²SCAN single point of a reference in our DFT code, 2 runs (1 atoms): 3 to 4 s each on 8 vCPUs (AMD EPYC).", "G₀W₀ of the host in our DFT code (8 atoms): 7 s on 16 vCPUs (AMD EPYC).", "G₀W₀ of a doped supercell in our DFT code (48 atoms): 38 s on 16 vCPUs (AMD EPYC)."]}